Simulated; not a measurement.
{"formula": "Fe4Ni3Si", "space_group": "Immm", "property": "Bader charges", "method": {"name": "r²SCAN, with Bader's analysis of the density", "program": "our DFT code", "known_error": "In our tests on over 100 crystals, our DFT code's and VASP's mean charges of an element differed by 0.01 e in the median, and by about 0.3 e at most, in perchlorates, where our DFT code's match a calculation with all the electrons."}, "notes": ["Sites are numbered by element in the order of the structure's list, and are given only where an element's atoms differ by 0.05 e or more.", "A Bader charge is not an oxidation state: in a salt it's usually smaller, and in an alloy it also counts how the atoms share the space.", "Our own script averages the atoms' charges, and gives any maximum of the density on a bond between two like atoms of a non-metal or metalloid to those atoms.", "Electrons between the atoms, as in an electride, count as an atom's unless the density has a maximum there.", "The remaining notes are on the crystal's structure and ground state.", "r²SCAN puts the magnetic metals Cr, Fe and Co too low in energy beside many of their compounds, so one that has been made can seem unstable, most of all where that element is among its competing phases.", "r²SCAN can give a metal moments that are too large, or that the real one lacks, and can choose the wrong order."], "structure": {"cell": {"a": 3.69, "b": 3.318, "c": 14.836}, "sites": [["Fe", "4i", 0, 0, 0.2495], ["Fe", "4j", 0.5, 0, 0.3762], ["Ni", "2a", 0, 0, 0], ["Ni", "4j", 0.5, 0, 0.1178], ["Si", "2c", 0.5, 0.5, 0]], "relaxed_in": "r²SCAN", "starting_structure": "a calculated one from the Alexandria database"}, "values": {"mean_charges_e": {"Fe": 0.23, "Ni": -0.36, "Si": 0.16}, "charges_of_unlike_sites_e": {"Fe1": 0.15, "Fe2": 0.3, "Ni1": -0.29, "Ni2": -0.39}, "mean_basin_volumes_Å3": {"Fe": 11.1, "Ni": 11.6, "Si": 11.8}}, "ground_state": {"method": "r²SCAN", "program": "our DFT code", "energy_above_hull_meV_per_atom": 74, "magnetic_order": "ferromagnetic"}, "run_times": {"this_property": ["Our DFT code, r²SCAN single point with Bader charges (8 atoms, 1,024 k-points, spin-polarised): 52 s on 16 vCPUs (Intel Xeon)."]}}